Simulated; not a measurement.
{"formula": "SnGe2F8", "space_group": "C2/m", "property": "infrared spectrum", "method": {"name": "r²SCAN+rVV10, from the harmonic vibrations at Γ and the Born charges, with the response to a field in r²SCAN", "program": "dft", "known_error": "In our tests of r²SCAN on 200 measured infrared and Raman lines of 41 crystals, half of the frequencies were within 1.6% and nine in ten within 7%, soft ones worst, but no intensity was compared with a measurement."}, "notes": ["By symmetry, the optical modes are 9Ag + 6Bg, seen in Raman spectra alone; and 6Au + 9Bu, seen in infrared spectra alone.", "Only a few kinds of bond are examined in naming a mode's motion, so it may also stretch others.", "The lines are at their harmonic, transverse frequencies. Stability away from Γ wasn't calculated. Intensities are areas, averaged over directions and for a mole of the formula as it's written. A relative one has the largest as 100, and is null where symmetry forbids the line. Brackets give the direction of the field that is absorbed. Only the main shares of the kinetic energy are given.", "The values leave out spin–orbit coupling.", "The remaining notes are on the crystal's structure and ground state.", "The gap of a halide in r²SCAN+rVV10 is typically 25 to 35% too narrow, by our tests."], "caution": "Some of these results are doubtful; see the notes after them.", "structure": {"cell": {"a": 9.178, "b": 7.176, "c": 5.093, "beta": 104.31}, "sites": [["Sn", "2a", 0, 0, 0], ["Ge", "4i", 0.3565, 0, 0.7203], ["F", "4i", 0.1292, 0, 0.738], ["F", "4i", 0.3864, 0, 0.0905], ["F", "8j", 0.1273, 0.1941, 0.218]], "relaxed_in": "r²SCAN+rVV10", "starting_structure": "a calculated one from the Alexandria database"}, "values": {"infrared_active_lines": 15, "strongest_line_cm-1": 501, "its_intensity_km_per_mol": 686, "total_intensity_km_per_mol": 3663, "highest_polar_longitudinal_frequency_cm-1": 622, "lines": [{"frequency_cm-1": 47, "symmetry": "Bg", "relative_intensity": null, "raman_active": true, "kinetic_energy": "F 93%"}, {"frequency_cm-1": 95, "symmetry": "Bg", "relative_intensity": null, "raman_active": true, "kinetic_energy": "F 79%, Ge 21%"}, {"frequency_cm-1": 97, "symmetry": "Bu (⊥ b)", "relative_intensity": 51, "raman_active": false, "kinetic_energy": "Ge 52%, F 33%, Sn 16%"}, {"frequency_cm-1": 98, "symmetry": "Ag", "relative_intensity": null, "raman_active": true, "kinetic_energy": "Ge 71%, F 29%"}, {"frequency_cm-1": 104, "symmetry": "Au (∥ b)", "relative_intensity": 45, "raman_active": false, "kinetic_energy": "F 52%, Ge 40%"}, {"frequency_cm-1": 110, "symmetry": "Bg", "relative_intensity": null, "raman_active": true, "kinetic_energy": "Ge 65%, F 35%"}, {"frequency_cm-1": 124, "symmetry": "Au (∥ b)", "relative_intensity": 57, "raman_active": false, "kinetic_energy": "F 85%"}, {"frequency_cm-1": 131, "symmetry": "Bu (⊥ b)", "relative_intensity": 19, "raman_active": false, "kinetic_energy": "F 70%, Sn 27%"}, {"frequency_cm-1": 138, "symmetry": "Ag", "relative_intensity": null, "raman_active": true, "kinetic_energy": "F 65%, Ge 35%"}, {"frequency_cm-1": 142, "symmetry": "Au (∥ b)", "relative_intensity": 14, "raman_active": false, "kinetic_energy": "F 94%"}, {"frequency_cm-1": 151, "symmetry": "Bu (⊥ b)", "relative_intensity": 37, "raman_active": false, "kinetic_energy": "F 49%, Ge 43%"}, {"frequency_cm-1": 171, "symmetry": "Ag", "relative_intensity": null, "raman_active": true, "kinetic_energy": "Ge 53%, F 47%"}, {"frequency_cm-1": 181, "symmetry": "Bg", "relative_intensity": null, "raman_active": true, "kinetic_energy": "F 99%"}, {"frequency_cm-1": 197, "symmetry": "Au (∥ b)", "relative_intensity": 2, "raman_active": false, "kinetic_energy": "F 77%, Sn 23%"}, {"frequency_cm-1": 226, "symmetry": "Bu (⊥ b)", "relative_intensity": 18, "raman_active": false, "kinetic_energy": "F 63%, Sn 31%"}, {"frequency_cm-1": 240, "symmetry": "Bu (⊥ b)", "relative_intensity": 1, "raman_active": false, "kinetic_energy": "F 87%"}, {"frequency_cm-1": 243, "symmetry": "Bg", "relative_intensity": null, "raman_active": true, "kinetic_energy": "F 97%"}, {"frequency_cm-1": 243, "symmetry": "Ag", "relative_intensity": null, "raman_active": true, "kinetic_energy": "F 98%"}, {"frequency_cm-1": 262, "symmetry": "Au (∥ b)", "relative_intensity": 0, "raman_active": false, "kinetic_energy": "F 80%"}, {"frequency_cm-1": 279, "symmetry": "Ag", "relative_intensity": null, "raman_active": true, "kinetic_energy": "F 84%, Ge 16%"}, {"frequency_cm-1": 300, "symmetry": "Bu (⊥ b)", "relative_intensity": 6, "raman_active": false, "kinetic_energy": "F 86%"}, {"frequency_cm-1": 314, "symmetry": "Ag", "relative_intensity": null, "raman_active": true, "kinetic_energy": "F 97%"}, {"frequency_cm-1": 400, "symmetry": "Bg", "relative_intensity": null, "raman_active": true, "kinetic_energy": "F 97%"}, {"frequency_cm-1": 419, "symmetry": "Ag", "relative_intensity": null, "raman_active": true, "kinetic_energy": "F 100%"}, {"frequency_cm-1": 468, "symmetry": "Bu (⊥ b)", "relative_intensity": 34, "raman_active": false, "kinetic_energy": "F 78%", "motion": "stretches Ge–F"}, {"frequency_cm-1": 490, "symmetry": "Ag", "relative_intensity": null, "raman_active": true, "kinetic_energy": "F 81%, Ge 19%", "motion": "stretches Ge–F"}, {"frequency_cm-1": 501, "symmetry": "Au (∥ b)", "relative_intensity": 100, "raman_active": false, "kinetic_energy": "F 76%, Sn 23%"}, {"frequency_cm-1": 505, "symmetry": "Bu (⊥ b)", "relative_intensity": 68, "raman_active": false, "kinetic_energy": "F 80%"}, {"frequency_cm-1": 549, "symmetry": "Bu (⊥ b)", "relative_intensity": 81, "raman_active": false, "kinetic_energy": "F 82%"}, {"frequency_cm-1": 562, "symmetry": "Ag", "relative_intensity": null, "raman_active": true, "kinetic_energy": "F 99%"}]}, "ground_state": {"method": "r²SCAN+rVV10", "program": "dft", "energy_above_hull_meV_per_atom": 88, "magnetic_order": "none"}, "notes_on_the_results": {"notes": ["The second strongest line, at 549 cm⁻¹, is 81% as strong as the strongest, so a small error could make them change places.", "The Born charges, as means over directions and each element's atoms, are 4.17 for Sn, 2.83 for Ge and −1.23 for F. A line's dipole needn't follow from the mean Born charges, since their principal values run from −2.46 to −0.47 for F."]}, "run_times": {"this_property": ["r²SCAN+rVV10 finite-difference Γ-point phonons with their ground state (11 atoms, 60 k-points): 53 s on 16 vCPUs (Intel Xeon).", "r²SCAN DFPT permittivity and Born charges with their ground state (11 atoms, 60 k-points, further k-points of its own for the field's response): 19 s on 16 vCPUs (AMD EPYC).", "Together these used 19 vCPU-minutes."]}}